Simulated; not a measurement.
{"formula": "Bi2ZnPtO6", "space_group": "P2_1/c", "property": "spin–orbit splittings at the band edges", "method": {"name": "r²SCAN with spin–orbit coupling", "program": "dft", "known_error": "In our tests on 11 semiconductors with no atom heavier than tellurium, r²SCAN's split-off energies were typically 5% under the measured ones (in Carrier and Wei, arXiv:cond-mat/0403409), while its gaps are usually too narrow, and its spin splittings have had only one test against measurement (Sakano et al., arXiv:1205.3005)."}, "notes": ["The bands, and so the gap, were made self-consistent with spin–orbit coupling, with no atom moved.", "The crystal has an inversion, which with time reversal keeps every level twofold, so no band's spins are split.", "Coordinates of k are in the reciprocal axes of the conventional cell.", "The remaining notes are on the crystal's structure and ground state.", "The gap of an oxide of Zn, Cd, In or tetravalent Sn in r²SCAN is often half the real one."], "structure": {"cell": {"a": 5.551, "b": 5.816, "c": 9.491, "beta": 124.14}, "sites": [["Bi", "4e", 0.2349, 0.0669, 0.7291], ["Zn", "2a", 0, 0, 0], ["Pt", "2d", 0.5, 0, 0.5], ["O", "4e", 0.1594, 0.0431, 0.256], ["O", "4e", 0.2048, 0.6762, 0.021], ["O", "4e", 0.3509, 0.2274, 0.0657]], "relaxed_in": "r²SCAN", "starting_structure": "a calculated one from the Alexandria database"}, "values": {"r²SCAN_gap_without_the_coupling_eV": 1.51, "r²SCAN_gap_with_the_coupling_eV": 1.44, "valence_top_at": "zone-boundary point k = (0.5, 0.5, −0.5)", "conduction_bottom_at": "zone-boundary point k = (0.5, 0.5, −0.5)", "valence_spin_splitting_meV": 0, "valence_spin_splitting_coefficient_α_eV_Å": 0, "conduction_spin_splitting_meV": 0, "conduction_spin_splitting_coefficient_α_eV_Å": 0}, "ground_state": {"method": "r²SCAN", "program": "dft", "energy_above_hull_meV_per_atom": 44, "magnetic_order": "none"}, "notes_on_the_results": {"notes": ["Without the coupling, neither edge is a threefold level that lies clear of the other bands, so no split-off energy is given."]}, "run_times": {"this_property": ["r²SCAN+SOC single point with band energies (20 atoms, 36 k-points, with a search for the band edges over many further k-points): 17 s on 16 vCPUs (AMD EPYC)."]}}